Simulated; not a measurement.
{"formula": "MgZnO2", "space_group": "Pna2_1", "property": "electric field gradients and quadrupole couplings", "method": {"name": "r²SCAN", "program": "dft", "known_error": "In our tests on 74 crystals, 83 quadrupole couplings of various elements lay typically 10% from the measured ones, and within 25% four times in five, though small ones can be far off."}, "notes": ["The gradients are for atoms at rest. Vzz is the tensor's principal value of largest size. A coupling is the size of eQVzz/h, for the isotope's tabulated quadrupole moment Q (Stone, IAEA, INDC(NDS)-0833, 2021). A site's number counts its element's sites in the structure's order.", "The remaining notes are on the crystal's structure and ground state.", "The gap in r²SCAN is typically 20 to 30% too narrow, by our tests."], "caution": "Some of these results are doubtful; see the notes after them.", "structure": {"cell": {"a": 5.644, "b": 6.494, "c": 5.154}, "sites": [["Mg", "4a", 0.0863, 0.1249, 0], ["Zn", "4a", 0.0825, 0.6251, -0.0002], ["O", "4a", 0.083, 0.1232, 0.6164], ["O", "4a", 0.0825, 0.6267, 0.6142]], "relaxed_in": "r²SCAN", "starting_structure": "a calculated one from the Alexandria database"}, "values": {"sites": {"Mg": {"Vzz_1e21_V_per_m2": 0.4, "asymmetry": 0.55, "isotope": "25Mg", "quadrupole_coupling_size_MHz": 1.94, "highest_NQR_line_MHz": 0.552}, "Zn": {"Vzz_1e21_V_per_m2": 0.79, "asymmetry": 0.54, "Vzz_axis": "towards a neighbouring O", "isotope": "67Zn", "quadrupole_coupling_size_MHz": 2.32, "highest_NQR_line_MHz": 0.664}, "O1": {"Vzz_1e21_V_per_m2": 3.49, "asymmetry": 0.99, "isotope": "17O", "quadrupole_coupling_size_MHz": 2.16, "highest_NQR_line_MHz": 0.572}, "O2": {"Vzz_1e21_V_per_m2": -3.41, "asymmetry": 0.83, "isotope": "17O", "quadrupole_coupling_size_MHz": 2.11, "highest_NQR_line_MHz": 0.574}}}, "ground_state": {"method": "r²SCAN", "program": "dft", "energy_above_hull_meV_per_atom": 52, "magnetic_order": "none"}, "notes_on_the_results": {"notes": ["Where the asymmetry is near 1, Vzz's sign and axis say little."]}, "run_times": {"this_property": ["r²SCAN single point with electric field gradients (16 atoms, 200 k-points): 17 s on 4 vCPUs (AMD EPYC)."]}}